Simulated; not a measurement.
{"formula": "BaZnTiF7", "space_group": "P2_1/c", "property": "electric field gradients and quadrupole couplings", "method": {"name": "r²SCAN+U (U = 1.4 eV on Ti)", "program": "dft", "known_error": "In our tests on 74 crystals, none a known magnet or with a U, 83 quadrupole couplings lay typically 10% from the measured ones, but small ones can be far off, and in four salts with nearly degenerate d orbitals Fe's Mössbauer splittings were mostly 1.6 to 3 times too large."}, "notes": ["The gradients are for atoms at rest. Vzz is the tensor's principal value of largest size. A coupling is the size of eQVzz/h, for the isotope's tabulated quadrupole moment Q (Stone, IAEA, INDC(NDS)-0833, 2021). A site's number counts its element's sites in the structure's order.", "The gradients are those of the magnetic state, whose order, uneven filling of the orbitals or slight distortion can give a site a gradient or an asymmetry that the structure's symmetry forbids. Where it makes a site's atoms differ, the largest is given. An NQR line leaves out the hyperfine field of that order, which would split it.", "The remaining notes are on the crystal's structure and ground state.", "In our tests on five chlorides and bromides, the gap in r²SCAN with a U was up to 1.5 eV too narrow. We have tested no fluoride, whose gap may be several eV too narrow.", "r²SCAN+U can choose the wrong magnetic order, or give one to a crystal that really has none.", "A U can give moments to a compound with one d electron that really has none, as it does the metal SrVO₃, and VO₂, whose ions really pair."], "caution": "Some of these results are doubtful; see the notes after them.", "values": {"sites": {"Ba": {"Vzz_1e21_V_per_m2": -6.05, "asymmetry": 0.55, "isotope": "137Ba", "quadrupole_coupling_size_MHz": 34.5, "highest_NQR_line_MHz": 18.1}, "Zn": {"Vzz_1e21_V_per_m2": -3.03, "asymmetry": 0.38, "Vzz_axis": "towards a neighbouring F", "isotope": "67Zn", "quadrupole_coupling_size_MHz": 8.93, "highest_NQR_line_MHz": 2.61}, "Ti": {"Vzz_1e21_V_per_m2": 6.24, "asymmetry": 0.03, "isotope": "49Ti", "quadrupole_coupling_size_MHz": 37.3, "highest_NQR_line_MHz": 7.99}, "F1": {"Vzz_1e21_V_per_m2": 3.13, "asymmetry": 0.53}, "F2": {"Vzz_1e21_V_per_m2": 6.26, "asymmetry": 0.48}, "F3": {"Vzz_1e21_V_per_m2": 5.83, "asymmetry": 0.56}, "F4": {"Vzz_1e21_V_per_m2": 5.5, "asymmetry": 0.05}, "F5": {"Vzz_1e21_V_per_m2": 7.02, "asymmetry": 0.86}, "F6": {"Vzz_1e21_V_per_m2": 3.44, "asymmetry": 0.69}, "F7": {"Vzz_1e21_V_per_m2": -3.27, "asymmetry": 0.86}}}, "structure": {"cell": {"a": 5.665, "b": 9.923, "c": 9.56, "beta": 92.84}, "sites": [["Ba", "4e", 0.2344, 0.1844, 0.0014], ["Zn", "4e", 0.1936, 0.6016, 0.8101], ["Ti", "4e", 0.3045, 0.6102, 0.1893], ["F", "4e", 0.0167, 0.7113, 0.2481], ["F", "4e", 0.1067, 0.5399, 0.6242], ["F", "4e", 0.131, 0.0559, 0.6254], ["F", "4e", 0.2434, 0.6932, 0.0039], ["F", "4e", 0.3805, 0.0546, 0.3786], ["F", "4e", 0.3939, 0.5416, 0.3679], ["F", "4e", 0.4746, 0.7175, 0.7502]], "relaxed_in": "r²SCAN+U (U = 1.4 eV on Ti)", "starting_structure": "a calculated one from the Materials Project"}, "ground_state": {"method": "r²SCAN+U", "program": "dft", "energy_above_hull_meV_per_atom": 3, "magnetic_order": "ferromagnetic", "kind_of_order_is_decided_in_this_method": false}, "notes_on_the_results": {"notes": ["Where the asymmetry is near 1, Vzz's sign and axis say little.", "The remaining notes are on the crystal's structure and ground state.", "The magnetic order is undecided, since the lowest states are too close to rank with confidence.", "The gap depends on the order: in r²SCAN+U and on the same k-points, another state, with opposed spins and no net moment, has a gap that is 0.06 eV wider.", "The electrons with a U may settle in several states, and this is the lowest that a search found in this cell."]}, "run_times": {"this_property": ["r²SCAN+U single point with electric field gradients (40 atoms, 84 k-points, spin-polarised): 2.3 min on 16 vCPUs (Intel Xeon)."]}}